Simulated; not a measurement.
{"formula": "LiBaScTe3", "space_group": "Cmcm", "property": "relaxed structure and formation energy", "method": {"name": "r²SCAN+rVV10", "program": "dft"}, "notes": ["A learned potential took the relaxation's first steps, and DFT finished it. No distortion of lower symmetry was looked for, except any that an order of spins or orbitals brings, so the crystal may be unstable against one.", "The values with spin–orbit coupling rest on a further run, with no atom moved. All the others leave it out.", "The hull is built from a list of measured and predicted phases of these elements, in the same method. Most of those were relaxed by a learned potential and then loosely by DFT, which in a few left the potential's cell as it was.", "In our tests the cohesive energies of 22 transition metals missed by 0.4 eV per atom on average, and a compound carries its elements' errors in proportion.", "A label such as Te1 counts that element's sites, in the structure's order.", "Our list of phases has no other structure of this formula, so none was compared.", "Without spin–orbit coupling, a narrow gap in r²SCAN+rVV10 of a compound of Sb, Te, Hg or Tl can be too wide as well as too narrow.", "With spin–orbit coupling a gap in r²SCAN+rVV10 is usually too narrow, so it needn't be nearer the real one than the gap without."], "values": {"formation_energy_eV_per_atom": -1.623, "energy_above_hull_meV_per_atom": 11, "cohesive_energy_eV_per_atom": 4.22, "band_gap_eV": 0.88, "gap_is_direct": false, "least_direct_gap_eV": 1.11, "density_g_per_cm3": 5.3, "volume_Å3_per_atom": 29.87, "magnetic_order": "none", "formation_energy_with_spin_orbit_eV_per_atom": -1.615, "band_gap_with_spin_orbit_eV": 0.63, "least_direct_gap_with_spin_orbit_eV": 0.98, "dimensions_of_bonding": 3, "is_polar": false, "nearest_neighbours_Å": {"Li–Te": 2.65, "Sc–Te": 2.94, "Ba–Te": 3.46}, "neighbours": {"Li": "4 Te (2 at 2.65 and 2 at 2.69 Å) [LiTe₄ tetrahedron]", "Ba": "8 Te (2 at 3.46, 4 at 3.57 and 2 at 3.73 Å)", "Sc": "6 Te (2 at 2.94 and 4 at 2.99 Å) [ScTe₆ octahedron, angles 85 to 95°]", "Te1": "2 Li at 2.65 Å (113° apart), 2 Sc at 2.94 Å and 2 Ba at 3.46 Å", "Te2": "1 Li at 2.69 Å, 2 Sc at 2.99 Å and 3 Ba (2 at 3.57 and 1 at 3.73 Å)"}, "shortest_distances_of_other_pairs_Å": {"Li–Sc": 3.56, "Li–Ba": 3.91}, "lowest_mixture_of_other_formulas": [{"formula": "LiScTe2", "space_group": "P-3m1", "share_of_atoms": 0.667, "formation_energy_eV_per_atom": -1.395, "structure_is_from": "OQMD"}, {"formula": "BaTe", "space_group": "Fm-3m", "share_of_atoms": 0.333, "formation_energy_eV_per_atom": -2.114, "structure_is_from": "the Materials Project"}], "energy_above_that_mixture_meV_per_atom": 11}, "structure": {"cell": {"a": 4.421, "b": 14.696, "c": 11.033}, "sites": [["Li", "4c", 0, 0.4703, 0.25], ["Ba", "4c", 0, 0.751, 0.25], ["Sc", "4a", 0, 0, 0], ["Te", "4c", 0, 0.0699, 0.25], ["Te", "8f", 0, 0.3675, 0.0486]], "relaxed_in": "r²SCAN+rVV10", "before_relaxation": {"source": "a calculated one from the Alexandria database", "space_group": "Cmcm", "cell": {"a": 4.454, "b": 14.891, "c": 11.103}, "sites": [["Li", "4c", 0, 0.4716, 0.25], ["Ba", "4c", 0, 0.7519, 0.25], ["Sc", "4a", 0, 0, 0], ["Te", "4c", 0, 0.0709, 0.25], ["Te", "8f", 0, 0.3687, 0.0485]]}}, "notes_on_the_results": {"notes": ["Through its 4 Te, Li shares edges with 3 Ba and 4 Sc, and corners with 2 Li (Li–Te–Li 113°) and 4 Ba. Through its 8 Te, Ba shares faces with 2 Ba, edges with 3 Li, 4 Ba and 6 Sc, and corners with 4 Li and 4 Sc. Through its 6 Te, Sc shares edges with 4 Li, 6 Ba and 2 Sc, and corners with 4 Ba and 2 Sc (Sc–Te–Sc 139°).", "The formation energy is relative to bcc Li, bcc Ba, hcp Sc (ferromagnetic in r²SCAN+rVV10, unlike the real metal; the moments lower that metal by about 40 meV per Sc atom) and trigonal Te.", "No moments survive from a start with parallel spins.", "The band gap is indirect, from Γ to the zone-boundary point k = (0, 1, 0). The least direct gap lies at the zone-boundary point k = (0, 1, 0). Here k is in the reciprocal axes of the conventional cell."], "on_the_method": {"known_error": "On compounds with a large volume per atom in our tests, it missed measured formation enthalpies by 0.06 eV per atom and volumes by 1.7% on average. Its competing phases and elements may have used any of our builds. Put on one zero, their energies agreed within 0.13 meV per atom in nine of ten, but about one magnetic run in fifty ended in another state."}}, "run_times": {"relaxation_and_ground_state": ["The learned potential PET-MAD, first guess at the structure, which DFT may not use (12 atoms): 11 s on 4 vCPUs (AMD EPYC).", "r²SCAN+rVV10 single point, 3 runs (12 atoms): from 7 s (48 k-points) to 11 s (24 k-points, spin-polarised) on 4 vCPUs (AMD EPYC), summing to 28 s.", "r²SCAN+rVV10 single point (12 atoms, 160 k-points): 24 s on 16 vCPUs (Intel Xeon).", "r²SCAN+rVV10 relaxation (12 atoms, 81 k-points, 5 steps): 14 s on 16 vCPUs (Intel Xeon).", "r²SCAN+rVV10 single point with band energies (12 atoms, 80 k-points, bands at 71 k-points): 14 s on 16 vCPUs (Intel Xeon).", "r²SCAN+rVV10 single point with band energies (12 atoms, 80 k-points, bands at 16 k-points): 11 s on 4 vCPUs (AMD EPYC).", "r²SCAN+rVV10+SOC single point with band energies, 2 runs (12 atoms, 48 k-points): 8 s (bands at 10 k-points) and 18 s (with a search for the band edges over many further k-points) on 16 vCPUs.", "Together these used 24 vCPU-minutes."]}}